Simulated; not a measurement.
{"subject": "A step of wet etching: the Hf–O bond of Hf(OH)₃–OSi(OH)₃, attacked in water by HCl, with 3 further water molecules", "context": "The cluster is a free molecule that stands for one site of a silicate of Hf, with no lattice to hold it. A metal starts with at most four neighbours here, fewer than it has in many solids, and so may react far more easily than its film. Its levels include its uptake of water, which is taken to be fast, so they aren't like for like with a nonmetal's. It can take up only the case's own few waters, which it shares with any second metal, so it may still have too few. The etchant is met in hydrochloric acid and the SC-2 clean. Clusters and etchants are crossed systematically, so this needn't be a workable etch, and one step's rate isn't a film's etch rate.", "cluster_smiles": "O[Si](O)(O)[O:2][Hf:1]([OH])([OH])[OH]", "etchant_smiles": "[ClH:3]", "numbered_atoms": "1 is the centre, 2 leaves it, and 3 or an atom like it attacks. Protons on N, O, S and halogens are free to move, so the names are of the starting forms.", "total_charge": 0, "method": {"search": "A learned potential (OrbMol-v2), with a correction for the solvent that we fitted to DFT, searched at random for the complexes, intermediates and saddles, with protons passing directly or by way of the other molecules. It kept only paths on which the named etchant breaks the named bond, though a water may bind the centre too, and which leave the cluster's other bonds whole. So an attack by another of the molecules, on another bond or on a capping group may be faster. It also left out structures with a further bridge to a metal, which can be much lower. Most of that search ran on a quicker network that we taught to copy the potential, which then refined the lowest. A second search tried more of the waters on each metal, and other ways of sharing them and their protons, at the minima and saddles of the likelier paths, and a third did so again at those that then seemed to decide the barrier. DFT converged those that seemed clearly lower, and ωB97M-V chose among them. B3LYP-D4 binds each of a metal's ligands about 10 kJ/mol more weakly than ωB97M-V. That, and its liking for H₃O⁺, were then allowed for in choosing those forms, the paths and the side wells. All structures are closed shells, so no path by way of radicals, or of the solid's own electrons and holes, was searched.", "structures_and_vibrations": "B3LYP-D4 in PySCF, in a C-PCM continuum of water with SMD's radii (but at least 2 Å for metals), then converged the lowest candidates, followed each saddle downhill to both its ends by relaxations in short steps, and gave the vibrations, by differences of its forces. Its basis is def2-SVP on H to F, and def2-TZVP on heavier atoms without the main groups' f functions, with diffuse functions on N, chalcogens and halogens. Every structure, vibration and energy here is from DFT or beyond. ", "energies": "Final energies are single points by PySCF, in the def2-TZVPD basis with density fitting, in SMD's continuum of water at 25 °C, with SMD18's radii for Br and I and at least 2 Å for each metal. Elements past Kr have def2's scalar-relativistic core potentials, and there is no other relativity, no spin–orbit coupling and no counterpoise correction. The second continuum is C-PCM, with 1.2 times the van der Waals radii (1.32 Å for H, and at least 2.4 Å for metals) and no surface tensions. The values in a vacuum are on the same structures. There most ions with two or more negative charges don't bind their last electrons, which only the basis holds in. CCSD(T) is a composite estimate of its basis limit in a vacuum, with ωB97M-V's solvation energy added: Hartree–Fock in quadruple zeta, MP2's correlation extrapolated from triple and quadruple zeta (both by PySCF), and Psi4's DLPNO-CCSD(T) less its local MP2 in triple zeta, with its normal cut-offs, but for a tight one on pairs and looser ones on triples. The bases are jun-cc-pV(n+d)Z for H, B to F and Al to Cl, cc-pwCVnZ for the d block, and aug-cc-pwCVnZ less its highest diffuse shell for the heavier p block, with core potentials from Cu on. The d block's outer cores and the heavier p block's d shells are correlated, and other cores are frozen. On 14 small reactions of ours, the local approximation was 0.014 eV (0.6% of their mean size) from canonical CCSD(T) on average, and at most 0.04 eV (3%), and bound every complex a little too weakly.", "charges_and_bond_orders": "Charges, Wiberg's bond orders (both in intrinsic atomic orbitals) and frontier levels are ωB97M-V's in SMD. Atoms are numbered by their lines in that point's own structure, and angles are in degrees.", "free_energies": "A free energy adds to each method's energy the zero-point and thermal terms of a rigid rotor and harmonic oscillator, with Grimme's free-rotor entropy for soft modes, at 1 mol/L. Each state is the lowest arrangement that was found for it, with no symmetry number or entropy of conformers, so values are for one bond. Changes of conformer and of hydrogen bonds, the moves of protons away from an intermediate's centre or within the reactants' and products' complexes, and a metal's uptake of water are all taken to be fast.", "barriers_and_rates": "The barrier is the largest rise in free energy along the path, from the separate reactants, their complex, or any intermediate that is reached before that rise's top. B3LYP-D4, with estimated thermal terms, judges which minima off the path are so reached. But where such a minimum seemed deep enough to raise the barrier, and its way in lay within about 30 kJ/mol of that top, ωB97M-V at 25 °C settles it for all methods. Every method's barrier is along the path that is lowest by ωB97M-V, which needn't be its own lowest. Rates are Eyring's, with no tunnelling or recrossing. The continuum is that of pure water at 25 °C at every temperature, which is a rough stand-in for a hot or concentrated bath, and its own entropy is counted in the energy. Bringing molecules together costs a gas's entropy here, so a barrier from the separate reactants probably grows too fast with temperature, by roughly 15 kJ/mol in 100 K, and these rates give no reliable activation energy."}, "known_errors": "These calculations missed their check against measurements, in every method. On 31 measured rates of molecules in water, ωB97M-V's barriers are 13 kJ/mol (17%) off on average, which is over a hundredfold in rate. It orders 49 of 53 clearly different pairs of molecules' rates rightly, but its differences are about as far off as the measured ones are large. Against 19 etch rates of Si, Ge and their compounds, each taken as one site's barrier, it's 27 kJ/mol (30%) off, and orders only 16 of 21 clear pairs rightly, so it doesn't predict selectivities. Its 22 activation energies are 30 kJ/mol (51%) too low on average. No molecule tested an oxidation, fluoride's attack on Si, or any bond of Si or Ge but Si–O, and nothing tested HfO₂, ZrO₂, a low-k film or any III–V compound but AlN. For metals, ωB97M-V's barriers are 15 kJ/mol (29%) too low on average for eight exchanges on dissolved Al and Ga. Against nine etch rates of metals' oxides they are 44 (54%) too low, and order only 8 of 14 clear pairs rightly. In our own tests, three new searches in place of the one, with an earlier and less thorough way of following them up, moved 102 barriers by 4 kJ/mol (6%) on average, 13 of them by over 10, and by at most 26. Converging and vibrating the structures again in a triple-zeta basis on every atom moved 21 smaller cases' barriers by 1.2 kJ/mol (1.4%) on average, and by at most 4. The forces leave out the grid's response. Adding it, on a finer grid, moved 34 structures' free energies by 0.3 kJ/mol on average (0.4% of a typical barrier), and by at most 3.", "separate_reactants": {"about": "The zero of every level is the cluster alone at 1 mol/L, and the etchant together with its waters at 1 mol/L, each in the continuum. That leaves out the coming together of Cl⁻ and H₃O⁺ from a dilute bath, whose free energy is +22 kJ/mol by ωB97M-V at 1 mol/L, from three waters round each. Its metal has taken up no more water there, so the other levels include any that it then binds.", "cluster": {"centre": "Hf6", "centre's_charge": 1.9, "centre's_neighbours": [{"atoms": "Hf6–O5", "group": "O(Si), which leaves", "length_ang": 1.987, "bond_order": 0.79, "charge": -0.96, "hydrogen_bonds_accepted": 0}, {"atoms": "Hf6–O7", "group": "OH", "length_ang": 1.981, "bond_order": 0.89, "charge": -0.86, "hydrogen_bonds_accepted": 0, "angle_from_the_leaving_atom": 112}, {"atoms": "Hf6–O8", "group": "OH", "length_ang": 1.987, "bond_order": 0.88, "charge": -0.87, "hydrogen_bonds_accepted": 0, "angle_from_the_leaving_atom": 111}, {"atoms": "Hf6–O9", "group": "OH", "length_ang": 1.983, "bond_order": 0.88, "charge": -0.87, "hydrogen_bonds_accepted": 0, "angle_from_the_leaving_atom": 107}], "highest_filled_eV": -11.06, "lowest_empty_eV": 0.476, "imaginary_modes_counted_as_real_per_cm": ["8i"]}, "etchant_with_its_waters": {"molecules": "Cl⁻ + H₃O⁺ + 2 H₂O", "highest_filled_eV": -9.665}}, "mechanism": "binding first: the metal takes a new group, beside its waters or in place of one, and the bond breaks afterwards", "lowest_path_found": [{"point": "the reactants' complex", "molecules": "HfSiH₁₁O₉⁺ + Cl⁻ + H₂O", "free_energy_at_25_C_kJ_per_mol": {"ωB97M-V": -91.3, "PBE0-D3(BJ)": -74.0, "r²SCAN-D4": -81.5, "LC-ωPBE-D3(BJ)": -84.6, "ωB97M-V in C-PCM": -106.6}, "energy_without_thermal_terms_by_ωB97M-V_kJ_per_mol": -161.5, "centre": "Hf6", "centre's_charge": 1.75, "centre's_neighbours": [{"atoms": "Hf6–O5", "group": "O(Si), which leaves", "length_ang": 1.992, "bond_order": 0.82, "charge": -0.93, "hydrogen_bonds_accepted": 0}, {"atoms": "Hf6–O7", "group": "OH₂", "length_ang": 2.301, "bond_order": 0.32, "charge": -0.69, "hydrogen_bonds_accepted": 0, "angle_from_the_leaving_atom": 163}, {"atoms": "Hf6–O8", "group": "OH", "length_ang": 2.0, "bond_order": 0.86, "charge": -0.86, "hydrogen_bonds_accepted": 0, "angle_from_the_leaving_atom": 101}, {"atoms": "Hf6–O9", "group": "OH", "length_ang": 1.989, "bond_order": 0.9, "charge": -0.84, "hydrogen_bonds_accepted": 0, "angle_from_the_leaving_atom": 101}, {"atoms": "Hf6–O12", "group": "OH₂", "length_ang": 2.264, "bond_order": 0.35, "charge": -0.7, "hydrogen_bonds_accepted": 0, "angle_from_the_leaving_atom": 86}, {"atoms": "Hf6–O13", "group": "OH₂", "length_ang": 2.272, "bond_order": 0.34, "charge": -0.71, "hydrogen_bonds_accepted": 0, "angle_from_the_leaving_atom": 94}]}, {"point": "saddle 1", "what": "Between the two ends of its descents, Hf6–Cl10 forms.", "unstable_mode_per_cm": "95i", "that_mode_mostly_changes": ["Hf6–Cl10"], "free_energy_at_25_C_kJ_per_mol": {"ωB97M-V": -55.4, "PBE0-D3(BJ)": -32.2, "r²SCAN-D4": -43.2, "LC-ωPBE-D3(BJ)": -44.5, "ωB97M-V in C-PCM": -82.3}, "energy_without_thermal_terms_by_ωB97M-V_kJ_per_mol": -139.3, "centre": "Hf6", "centre's_charge": 1.7, "centre's_neighbours": [{"atoms": "Hf6–O5", "group": "O(Si), which leaves", "length_ang": 2.036, "bond_order": 0.7, "charge": -0.97, "hydrogen_bonds_accepted": 0}, {"atoms": "Hf6–O7", "group": "OH", "length_ang": 2.001, "bond_order": 0.85, "charge": -0.86, "hydrogen_bonds_accepted": 0, "angle_from_the_leaving_atom": 158}, {"atoms": "Hf6–O8", "group": "OH₂", "length_ang": 2.258, "bond_order": 0.38, "charge": -0.69, "hydrogen_bonds_accepted": 0, "angle_from_the_leaving_atom": 89}, {"atoms": "Hf6–O9", "group": "OH", "length_ang": 2.005, "bond_order": 0.85, "charge": -0.86, "hydrogen_bonds_accepted": 0, "angle_from_the_leaving_atom": 102}, {"atoms": "Hf6–Cl10", "group": "Cl", "length_ang": 3.179, "bond_order": 0.2, "charge": -0.69, "hydrogen_bonds_accepted": 3, "angle_from_the_leaving_atom": 78}, {"atoms": "Hf6–O12", "group": "OH₂", "length_ang": 2.286, "bond_order": 0.35, "charge": -0.69, "hydrogen_bonds_accepted": 0, "angle_from_the_leaving_atom": 83}, {"atoms": "Hf6–O13", "group": "OH₂", "length_ang": 2.329, "bond_order": 0.31, "charge": -0.72, "hydrogen_bonds_accepted": 0, "angle_from_the_leaving_atom": 86}], "other_imaginary_modes_counted_as_real_per_cm": ["33i"]}, {"point": "intermediate 1", "what": "an intermediate with the bond whole, and a new group other than water on the metal", "molecules": "HfSiH₉O₈Cl + 2 H₂O", "free_energy_at_25_C_kJ_per_mol": {"ωB97M-V": -81.4, "PBE0-D3(BJ)": -63.6, "r²SCAN-D4": -70.8, "LC-ωPBE-D3(BJ)": -73.9, "ωB97M-V in C-PCM": -110.2}, "energy_without_thermal_terms_by_ωB97M-V_kJ_per_mol": -165.5, "centre": "Hf6", "centre's_charge": 1.63, "centre's_neighbours": [{"atoms": "Hf6–O5", "group": "O(Si), which leaves", "length_ang": 2.018, "bond_order": 0.74, "charge": -0.95, "hydrogen_bonds_accepted": 0}, {"atoms": "Hf6–O7", "group": "OH", "length_ang": 2.025, "bond_order": 0.78, "charge": -0.84, "hydrogen_bonds_accepted": 1, "angle_from_the_leaving_atom": 95}, {"atoms": "Hf6–O8", "group": "OH", "length_ang": 1.997, "bond_order": 0.88, "charge": -0.85, "hydrogen_bonds_accepted": 0, "angle_from_the_leaving_atom": 96}, {"atoms": "Hf6–O9", "group": "OH₂", "length_ang": 2.288, "bond_order": 0.34, "charge": -0.71, "hydrogen_bonds_accepted": 0, "angle_from_the_leaving_atom": 85}, {"atoms": "Hf6–Cl10", "group": "Cl", "length_ang": 2.54, "bond_order": 0.66, "charge": -0.56, "hydrogen_bonds_accepted": 0, "angle_from_the_leaving_atom": 167}, {"atoms": "Hf6–O12", "group": "OH₂", "length_ang": 2.322, "bond_order": 0.31, "charge": -0.72, "hydrogen_bonds_accepted": 0, "angle_from_the_leaving_atom": 85}]}, {"point": "saddle 2", "what": "Between the two ends of its descents, H18 moves from O8 to O11 and H22 moves from O11 to O5.", "unstable_mode_per_cm": "691i", "that_mode_mostly_changes": ["O11–H22", "O5–H22"], "free_energy_at_25_C_kJ_per_mol": {"ωB97M-V": -34.7, "PBE0-D3(BJ)": -24.3, "r²SCAN-D4": -35.9, "LC-ωPBE-D3(BJ)": -32.1, "ωB97M-V in C-PCM": -61.4}, "energy_without_thermal_terms_by_ωB97M-V_kJ_per_mol": -109.2, "centre": "Hf6", "centre's_charge": 1.63, "centre's_neighbours": [{"atoms": "Hf6–O5", "group": "OH(Si), which leaves", "length_ang": 2.216, "bond_order": 0.41, "charge": -0.92, "hydrogen_bonds_accepted": 0}, {"atoms": "Hf6–O7", "group": "OH", "length_ang": 1.989, "bond_order": 0.9, "charge": -0.84, "hydrogen_bonds_accepted": 0, "angle_from_the_leaving_atom": 92}, {"atoms": "Hf6–O8", "group": "OH", "length_ang": 2.071, "bond_order": 0.68, "charge": -0.86, "hydrogen_bonds_accepted": 1, "angle_from_the_leaving_atom": 87}, {"atoms": "Hf6–O9", "group": "OH", "length_ang": 2.061, "bond_order": 0.7, "charge": -0.85, "hydrogen_bonds_accepted": 1, "angle_from_the_leaving_atom": 88}, {"atoms": "Hf6–Cl10", "group": "Cl", "length_ang": 2.507, "bond_order": 0.73, "charge": -0.53, "hydrogen_bonds_accepted": 0, "angle_from_the_leaving_atom": 170}, {"atoms": "Hf6–O12", "group": "OH₂", "length_ang": 2.328, "bond_order": 0.3, "charge": -0.72, "hydrogen_bonds_accepted": 0, "angle_from_the_leaving_atom": 82}], "other_changing_bonds": [{"atoms": "O5–H22", "length_ang": 1.205, "bond_order": 0.41}, {"atoms": "O8–H18", "length_ang": 1.644, "bond_order": 0.14}, {"atoms": "O11–H22", "length_ang": 1.22, "bond_order": 0.41}]}, {"point": "intermediate 2", "what": "an intermediate with the bond whole, and a new group other than water on the metal", "molecules": "HfSiH₉O₈Cl + 2 H₂O", "free_energy_at_25_C_kJ_per_mol": {"ωB97M-V": -43.7, "PBE0-D3(BJ)": -28.4, "r²SCAN-D4": -36.8, "LC-ωPBE-D3(BJ)": -38.0, "ωB97M-V in C-PCM": -74.1}, "energy_without_thermal_terms_by_ωB97M-V_kJ_per_mol": -126.4, "centre": "Hf6", "centre's_charge": 1.61, "centre's_neighbours": [{"atoms": "Hf6–O5", "group": "OH(Si), which leaves", "length_ang": 2.344, "bond_order": 0.29, "charge": -0.86, "hydrogen_bonds_accepted": 0}, {"atoms": "Hf6–O7", "group": "OH", "length_ang": 1.935, "bond_order": 1.05, "charge": -0.77, "hydrogen_bonds_accepted": 0, "angle_from_the_leaving_atom": 176}, {"atoms": "Hf6–O8", "group": "OH₂", "length_ang": 2.306, "bond_order": 0.33, "charge": -0.71, "hydrogen_bonds_accepted": 0, "angle_from_the_leaving_atom": 83}, {"atoms": "Hf6–O9", "group": "OH", "length_ang": 2.048, "bond_order": 0.71, "charge": -0.84, "hydrogen_bonds_accepted": 1, "angle_from_the_leaving_atom": 81}, {"atoms": "Hf6–Cl10", "group": "Cl", "length_ang": 2.555, "bond_order": 0.63, "charge": -0.58, "hydrogen_bonds_accepted": 0, "angle_from_the_leaving_atom": 84}, {"atoms": "Hf6–O12", "group": "OH", "length_ang": 2.034, "bond_order": 0.74, "charge": -0.83, "hydrogen_bonds_accepted": 1, "angle_from_the_leaving_atom": 84}]}, {"point": "saddle 3", "what": "Between the two ends of its descents, Hf6–O5 breaks.", "unstable_mode_per_cm": "58i", "that_mode_mostly_changes": ["O5–Hf6"], "free_energy_at_25_C_kJ_per_mol": {"ωB97M-V": -22.7, "PBE0-D3(BJ)": -1.9, "r²SCAN-D4": -15.2, "LC-ωPBE-D3(BJ)": -14.7, "ωB97M-V in C-PCM": -45.3}, "energy_without_thermal_terms_by_ωB97M-V_kJ_per_mol": -108.5, "centre": "Hf6", "centre's_charge": 1.65, "centre's_neighbours": [{"atoms": "Hf6–O5", "group": "OH(Si), which leaves", "length_ang": 2.808, "bond_order": 0.13, "charge": -0.89, "hydrogen_bonds_accepted": 1}, {"atoms": "Hf6–O7", "group": "OH", "length_ang": 2.009, "bond_order": 0.86, "charge": -0.85, "hydrogen_bonds_accepted": 0, "angle_from_the_leaving_atom": 159}, {"atoms": "Hf6–O8", "group": "OH₂", "length_ang": 2.357, "bond_order": 0.3, "charge": -0.7, "hydrogen_bonds_accepted": 0, "angle_from_the_leaving_atom": 60}, {"atoms": "Hf6–O9", "group": "OH", "length_ang": 2.04, "bond_order": 0.71, "charge": -0.85, "hydrogen_bonds_accepted": 1, "angle_from_the_leaving_atom": 85}, {"atoms": "Hf6–Cl10", "group": "Cl", "length_ang": 2.567, "bond_order": 0.6, "charge": -0.55, "hydrogen_bonds_accepted": 1, "angle_from_the_leaving_atom": 80}, {"atoms": "Hf6–O12", "group": "OH", "length_ang": 2.034, "bond_order": 0.78, "charge": -0.82, "hydrogen_bonds_accepted": 1, "angle_from_the_leaving_atom": 70}, {"atoms": "Hf6–O13", "group": "OH₂", "length_ang": 2.32, "bond_order": 0.32, "charge": -0.69, "hydrogen_bonds_accepted": 0, "angle_from_the_leaving_atom": 128}]}, {"point": "the products' complex", "molecules": "HfH₇O₅Cl + SiH₄O₄ + H₂O", "free_energy_at_25_C_kJ_per_mol": {"ωB97M-V": -59.0, "PBE0-D3(BJ)": -42.4, "r²SCAN-D4": -50.3, "LC-ωPBE-D3(BJ)": -53.5, "ωB97M-V in C-PCM": -87.2}, "energy_without_thermal_terms_by_ωB97M-V_kJ_per_mol": -134.5, "centre": "Hf6", "centre's_charge": 1.63, "centre's_neighbours": [{"atoms": "Hf6–O5", "group": "OH(Si), which leaves", "length_ang": 4.214, "bond_order": 0, "charge": -0.89, "hydrogen_bonds_accepted": 1}, {"atoms": "Hf6–O7", "group": "OH₂", "length_ang": 2.298, "bond_order": 0.33, "charge": -0.71, "hydrogen_bonds_accepted": 0}, {"atoms": "Hf6–O8", "group": "OH", "length_ang": 1.984, "bond_order": 0.91, "charge": -0.84, "hydrogen_bonds_accepted": 0}, {"atoms": "Hf6–O9", "group": "OH", "length_ang": 2.036, "bond_order": 0.76, "charge": -0.83, "hydrogen_bonds_accepted": 1}, {"atoms": "Hf6–Cl10", "group": "Cl", "length_ang": 2.542, "bond_order": 0.65, "charge": -0.57, "hydrogen_bonds_accepted": 0}, {"atoms": "Hf6–O12", "group": "OH₂", "length_ang": 2.294, "bond_order": 0.34, "charge": -0.71, "hydrogen_bonds_accepted": 0}, {"atoms": "Hf6–O13", "group": "OH", "length_ang": 2.033, "bond_order": 0.74, "charge": -0.83, "hydrogen_bonds_accepted": 1}]}], "barrier": {"at_25_C_kJ_per_mol": {"ωB97M-V": 68.6, "PBE0-D3(BJ)": 72.2, "r²SCAN-D4": 66.3, "LC-ωPBE-D3(BJ)": 70.0, "ωB97M-V in C-PCM": 64.9}, "range_over_the_methods_kJ_per_mol": 7.3, "that_range_as_percent_of_ωB97M-V's_barrier": 11, "by_ωB97M-V_it_runs": "from the reactants' complex to saddle 3", "its_parts_by_ωB97M-V_kJ_per_mol": {"energy_in_a_vacuum": -32.4, "the_continuum": 85.3, "zero_point_energy": 6.9, "thermal_enthalpy": -6.5, "minus_T_times_entropy": 15.3}, "the_same_rise_by_the_structures'_B3LYP-D4_kJ_per_mol": 83.4}, "rates": [{"celsius": 25, "barrier_by_ωB97M-V_kJ_per_mol": 68.6, "log10_of_the_rate_per_second_with_1_mol_per_L_of_etchant_with_its_parts_together": {"ωB97M-V": 0.8, "PBE0-D3(BJ)": 0.1, "r²SCAN-D4": 1.2, "LC-ωPBE-D3(BJ)": 0.5, "ωB97M-V in C-PCM": 1.4}}, {"celsius": 80, "barrier_by_ωB97M-V_kJ_per_mol": 70.8, "log10_of_the_rate_per_second_with_1_mol_per_L_of_etchant_with_its_parts_together": {"ωB97M-V": 2.4, "PBE0-D3(BJ)": 1.9, "r²SCAN-D4": 2.7, "LC-ωPBE-D3(BJ)": 2.2, "ωB97M-V in C-PCM": 3.1}}], "net_reaction": {"about": "That bond's reaction with the neutral reagent, between separate molecules in the continuum with no explicit water, each at 1 mol/L but for water, which is pure. Against eight measured equilibria, ωB97M-V's net reactions are 28 kJ/mol (109%) too favourable for the four in which HF replaces a borate's OH, and 6 (47%) off on average for the rest.", "smiles": "Cl + O[Si](O)(O)[O][Hf]([OH])([OH])[OH] >> O[Si](O)(O)O + [OH][Hf]([OH])([OH])[Cl]", "free_energy_at_25_C_kJ_per_mol": {"ωB97M-V": -26.4, "PBE0-D3(BJ)": -30.5, "r²SCAN-D4": -30.2, "LC-ωPBE-D3(BJ)": -23.2, "CCSD(T)": -24.2, "ωB97M-V in C-PCM": -25.7}, "energy_without_thermal_terms_by_ωB97M-V_kJ_per_mol": -26.3}, "other_saddles_or_held_points": {"about": "These are the structures' own B3LYP-D4 energies, with no thermal terms, above the reactants' complex. None is on the paths above.", "list": [{"between": ["the reactants' complex", "the products' complex"], "is_a_saddle": true, "energy_kJ_per_mol": 83.1, "changing_bonds_ang": ["O–Hf 2.46", "Hf–Cl 3.21"]}, {"between": ["the products' complex", "intermediate 1"], "is_a_saddle": true, "energy_kJ_per_mol": 85.7, "changing_bonds_ang": ["O–Hf 2.93", "O–H 1.44", "O–H 1.05"]}]}, "starts_in_the_search": 11285, "series": ["M(OH)₃–OSi(OH)₃, in which what changes is the element M", "Hf(OH)₃–OSi(OH)₃ with each etchant"], "structures_ang": {"the separate cluster": ["O -0.300 -2.809 -0.740", "Si 0.590 -1.443 -0.924", "O 2.112 -1.805 -0.427", "O 0.526 -1.087 -2.529", "O 0.088 -0.215 -0.023", "Hf -0.553 1.296 1.098", "O 0.951 2.336 1.858", "O -1.568 0.622 2.669", "O -1.733 2.408 -0.042", "H -1.202 -2.825 -1.094", "H 2.586 -2.518 -0.880", "H 0.866 -0.228 -2.821", "H 1.786 2.543 1.414", "H -2.503 0.371 2.677", "H -1.649 3.352 -0.239"], "the reactants' complex": ["O 0.204 -3.180 1.222", "Si 1.117 -2.288 0.190", "O 2.610 -2.947 0.371", "O 0.670 -2.504 -1.377", "O 1.069 -0.721 0.574", "Hf 0.724 1.240 0.538", "O -0.314 3.293 0.541", "O 2.206 1.875 -0.646", "O 1.512 1.788 2.280", "Cl -2.678 -1.967 1.142", "O -1.742 -1.184 -1.713", "O -1.317 0.747 1.384", "O -0.516 1.142 -1.365", "H -0.735 -2.889 1.294", "H 3.340 -2.566 -0.138", "H -0.174 -2.073 -1.644", "H 0.162 4.036 0.949", "H 2.263 1.784 -1.607", "H 1.725 2.649 2.663", "H -0.685 3.628 -0.292", "H -2.383 -1.314 -2.429", "H -2.197 -1.458 -0.878", "H -1.752 -0.149 1.307", "H -2.028 1.407 1.353", "H -0.052 1.355 -2.189", "H -1.028 0.297 -1.532"], "saddle 1": ["O 0.817 -1.633 -2.404", "Si 1.527 -0.379 -1.617", "O 2.698 -0.903 -0.571", "O 2.346 0.515 -2.728", "O 0.465 0.444 -0.752", "Hf -1.166 0.772 0.422", "O -2.950 0.426 1.259", "O 0.212 1.195 2.161", "O -1.227 2.775 0.494", "Cl -2.016 -1.861 -1.142", "O 1.979 -0.806 2.048", "O -2.214 1.098 -1.582", "O -0.628 -1.234 1.476", "H -0.090 -1.847 -2.082", "H 3.439 -1.426 -0.911", "H 1.876 0.782 -3.532", "H -3.499 -0.361 1.363", "H 0.532 2.110 2.197", "H -2.048 3.243 0.703", "H 1.000 0.593 2.245", "H 2.596 -1.179 2.695", "H 2.405 -0.873 1.160", "H 0.327 -1.355 1.703", "H -2.479 0.213 -1.914", "H -0.881 -1.948 0.859", "H -3.020 1.639 -1.550"], "intermediate 1": ["O 3.268 1.087 -1.033", "Si 2.050 0.504 -0.094", "O 2.414 -1.053 0.359", "O 2.048 1.518 1.185", "O 0.631 0.419 -0.834", "Hf -1.373 0.356 -1.061", "O -1.712 2.138 -0.162", "O -1.391 0.847 -2.996", "O -1.040 -1.864 -1.500", "Cl -3.833 -0.274 -1.141", "O -0.447 1.835 2.189", "O -1.385 -0.504 1.096", "O 0.251 -2.652 0.689", "H 3.559 0.548 -1.784", "H 3.246 -1.214 0.831", "H 1.179 1.673 1.634", "H -2.477 2.715 -0.291", "H -0.622 1.033 -3.552", "H -1.787 -2.427 -1.759", "H -0.702 2.379 2.949", "H -0.967 2.162 1.407", "H -0.557 -2.339 -0.768", "H 1.134 -2.211 0.633", "H -1.051 0.165 1.736", "H 0.390 -3.530 1.074", "H -0.827 -1.311 1.194"], "saddle 2": ["O -0.243 -2.456 -1.515", "Si 0.993 -1.505 -1.057", "O 2.347 -2.400 -0.856", "O 1.401 -0.347 -2.155", "O 0.548 -0.669 0.280", "Hf -1.406 -0.261 1.243", "O -1.200 -1.805 2.480", "O -0.445 1.209 2.342", "O -2.289 -1.332 -0.280", "Cl -3.639 0.537 2.057", "O 1.850 1.174 1.132", "O -1.463 1.464 -0.319", "O 0.986 2.221 -1.214", "H -1.122 -2.145 -1.144", "H 2.288 -3.229 -0.356", "H 1.853 -0.592 -2.976", "H -0.663 -1.875 3.280", "H 1.077 1.389 1.749", "H -2.892 -0.959 -0.937", "H -0.800 2.095 2.495", "H 1.749 1.805 0.379", "H 1.303 0.187 0.668", "H 1.216 1.417 -1.734", "H -0.591 1.818 -0.644", "H 1.124 2.981 -1.799", "H -1.983 1.277 -1.116"], "intermediate 2": ["O -0.501 -2.377 -1.823", "Si -1.428 -1.687 -0.692", "O -1.440 -2.421 0.760", "O -2.957 -1.682 -1.271", "O -0.822 -0.139 -0.480", "Hf 1.183 0.921 -1.071", "O 2.812 1.890 -1.460", "O 0.462 2.492 0.455", "O 1.817 -0.099 0.588", "Cl -0.294 2.301 -2.634", "O 0.215 -1.121 2.433", "O 1.350 -0.627 -2.380", "O -1.320 1.030 1.844", "H 0.269 -1.811 -2.138", "H -0.811 -2.072 1.447", "H -3.687 -1.566 -0.645", "H 3.608 2.389 -1.661", "H -0.201 2.135 1.101", "H 2.721 0.052 0.902", "H 0.084 3.314 0.103", "H 0.690 -1.494 3.190", "H 0.907 -0.765 1.798", "H -2.177 1.210 2.260", "H -1.173 0.328 0.334", "H -0.883 0.308 2.356", "H 1.576 -0.509 -3.314"], "saddle 3": ["O -0.018 -3.010 -0.564", "Si -1.058 -2.393 0.525", "O -0.607 -2.582 2.086", "O -2.464 -3.194 0.313", "O -1.169 -0.770 0.249", "Hf 1.108 0.839 -0.080", "O 2.951 1.390 -0.663", "O -0.578 1.471 1.440", "O -0.041 1.874 -1.410", "Cl 1.827 -0.503 1.987", "O -2.152 0.296 -1.931", "O 1.243 -0.795 -1.283", "O 1.666 2.789 1.047", "H 0.555 -2.282 -0.945", "H 0.162 -2.040 2.354", "H -3.159 -3.112 0.984", "H 3.395 0.889 -1.360", "H -1.224 0.742 1.328", "H -0.374 2.757 -1.192", "H -1.047 2.287 1.197", "H -1.393 0.941 -1.888", "H -1.999 -0.231 -2.730", "H 1.351 2.995 1.942", "H -1.619 -0.463 -0.599", "H 2.601 3.049 1.003", "H 2.040 -0.945 -1.811"], "the products' complex": ["O 2.257 -1.302 0.654", "Si 2.843 -0.280 -0.466", "O 2.898 1.275 0.001", "O 4.344 -0.832 -0.802", "O 1.863 -0.285 -1.811", "Hf -1.113 1.024 0.871", "O -0.507 0.949 -1.345", "O -1.796 1.210 2.724", "O 0.632 2.041 1.123", "Cl -2.503 2.964 -0.007", "O -2.149 -2.647 -0.303", "O -2.954 -0.132 0.135", "O -0.322 -0.844 1.005", "H 1.278 -1.177 0.851", "H 2.060 1.634 0.424", "H 4.907 -0.324 -1.405", "H 0.347 0.501 -1.587", "H -2.269 1.902 3.202", "H 0.817 2.482 1.965", "H -0.572 1.747 -1.892", "H -1.973 -2.936 -1.213", "H -2.622 -3.385 0.114", "H -3.580 0.248 -0.500", "H -2.806 -1.083 -0.112", "H 1.705 -1.133 -2.254", "H -0.784 -1.616 0.628"]}, "run_times": ["search by a learned potential (OrbMol-v2) plus a model of solvation (26 atoms): 695 s on 32 vCPUs (AMD EPYC).", "convergence of saddles, with the descents to their ends, by B3LYP-D4 in C-PCM water, in PySCF, 9 runs (26 atoms): 568 to 1,142 s each on 16 vCPUs (AMD EPYC, Intel Xeon).", "relaxation of the lowest candidates by B3LYP-D4 in C-PCM water, in PySCF, 4 runs (26 atoms): 460 to 750 s each on 16 vCPUs (AMD EPYC, Intel Xeon).", "search by a learned potential (OrbMol-v2) plus a model of solvation, 6 runs (11 to 26 atoms): 124 to 1,345 s each on 16 vCPUs (AMD EPYC, Intel Xeon).", "vibrations by B3LYP-D4 in C-PCM water, in PySCF, 9 runs (26 atoms): 591 to 1,228 s each on 32 vCPUs (AMD EPYC, Intel Xeon).", "def2-TZVPD single points in PySCF, in four functionals in SMD water, and in ωB97M-V also in C-PCM and a vacuum, 11 runs (26 atoms): 562 to 1,064 s each on 8 vCPUs (AMD EPYC, Intel Xeon).", "relaxation of the lowest candidates by B3LYP-D4 in C-PCM water, in PySCF (15 atoms): 341 s on 8 vCPUs (AMD EPYC).", "vibrations by B3LYP-D4 in C-PCM water, in PySCF (15 atoms): 235 s on 16 vCPUs (AMD EPYC).", "relaxation of the lowest candidates by B3LYP-D4 in C-PCM water, in PySCF, 4 runs (2 to 11 atoms): 16 to 324 s each on 4 vCPUs (AMD EPYC).", "vibrations by B3LYP-D4 in C-PCM water, in PySCF, 4 runs (2 to 11 atoms): 7 to 170 s each on 4 vCPUs (AMD EPYC).", "search by a learned potential (OrbMol-v2) plus a model of solvation, 3 runs (2 to 9 atoms): 9 to 208 s each on 4 vCPUs (AMD EPYC).", "def2-TZVPD single points in PySCF, in four functionals in SMD water, and in ωB97M-V also in C-PCM and a vacuum, 5 runs (2 to 15 atoms): 9 to 438 s each on 4 vCPUs (AMD EPYC, Intel Xeon)."]}